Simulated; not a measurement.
{"formula": "Sc2Zn3In3", "space_group": "Pmmm", "property": "plasma frequency and Fermi velocity", "method": {"name": "r²SCAN", "program": "The DFT code and BoltzTraP2 26.3.1", "known_error": "In our tests on 28 metals, its plasma frequencies missed the measured ones by 13% in the median and were mostly too high, most of all in the magnets Fe and FeSn, at 1.7 and 2.6 times the measured."}, "notes": ["BoltzTraP2 interpolated the bands from 576 irreducible k-points. The sums over the Fermi surface are at 300 K, without spin–orbit coupling. The plasma frequency is Drude's, unscreened. All electrons are taken to have one mean free path λ, which isn't calculated. Correlations that make electrons heavier are left out."], "structure": {"cell": {"a": 4.255, "b": 4.28, "c": 8.476}, "sites": [["Sc", "2q", 0, 0, 0.244], ["Zn", "1b", 0.5, 0, 0], ["Zn", "2t", 0.5, 0.5, 0.2366], ["In", "1d", 0.5, 0, 0.5], ["In", "1e", 0, 0.5, 0], ["In", "1g", 0, 0.5, 0.5]], "relaxed_in": "r²SCAN", "starting_structure": "a calculated one from the Alexandria database"}, "values": {"plasma_frequency_eV": 5.38, "rms_fermi_velocity_1e5_m_per_s": 7.1, "resistivity_times_mean_free_path_1e-16_ohm_m2": 12.8, "lowest_plasma_frequency_eV": 4.94, "highest_plasma_frequency_eV": 5.68, "resistivity_times_mean_free_path_along_best_axis_1e-16_ohm_m2": 11.5, "resistivity_times_mean_free_path_along_worst_axis_1e-16_ohm_m2": 15.4}, "ground_state": {"method": "r²SCAN", "program": "dft", "energy_above_hull_meV_per_atom": 26, "magnetic_order": "none"}, "notes_on_the_results": {"notes": ["The plasma frequency is 5.68 eV along a, 5.49 along b and 4.94 along c, with a root mean square of 5.38. On their own k-mesh, these sums have 0.42 states per eV and atom at the Fermi level.", "The resistivity times λ is 11.5 × 10⁻¹⁶ Ω m² along a, 12.0 along b and 15.4 along c, with a harmonic mean of 12.8."]}, "run_times": {"this_property": ["r²SCAN single point with band energies (8 atoms, 294 k-points, bands at 92 k-points): 15 s on 4 vCPUs (AMD EPYC).", "r²SCAN single point with band energies, 4 runs (8 atoms, 294 k-points): from 8 s (bands at 243 k-points) to 13 s (bands at 576 k-points) on 16 vCPUs (AMD EPYC), summing to 41 s.", "BoltzTraP2, band interpolation and Boltzmann transport, 3 runs (8 atoms, 8 bands): from 11 s (92 irreducible k-points) to 11 s (576 irreducible k-points) on 4 vCPUs (AMD EPYC), summing to 33 s.", "Together these used 14 vCPU-minutes."]}}